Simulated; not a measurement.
{"formula": "Pt", "space_group": "Fm-3m", "property": "sound speeds, the Debye temperature, and rough estimates of the thermal conductivity", "method": {"name": "Christoffel's equation for sound, starting from the crystal as relaxed in PBE+D3", "program": "dft", "run_in": "PBE+D3", "by_quantity": ["Debye temperature, longitudinal speed of sound, transverse speed of sound: PBE+D3, from the elastic constants"], "in_general": "The elastic constants, from strained cells in the ground state's own method, give the speeds and the Debye temperature. Cahill's model gives the conductivity of a glass, and Slack's formula a rough one for the crystal, with no scattering calculated and the anharmonicity guessed from Poisson's ratio. In our test on 51 measured crystals, with r²SCAN's elastic constants, Slack's was typically off by a factor of 2.6, either way. The ground state's own program gives the stresses. Our own scripts fit the elastic constants to them, and apply the published formulas."}, "structure": {"cell": {"a": 3.928}, "sites": [["Pt", "4a", 0, 0, 0]], "relaxed_in": "PBE+D3", "starting_structure": "a measured one from the Crystallography Open Database"}, "values": {"longitudinal_sound_speed_of_a_polycrystal_in_km/s": 4.1, "shear_sound_speed_of_a_polycrystal_in_km/s": 1.71, "Debye_mean_of_the_sound_speeds_in_km/s": 1.93, "highest_sound_speed_in_any_direction_in_km/s": 4.18, "lowest_sound_speed_in_any_direction_in_km/s": 1.52, "acoustic_impedance_of_a_polycrystal_in_MRayl": 87.7, "Debye_temperature_from_the_elastic_constants_in_K": 232, "least_lattice_thermal_conductivity_at_300_K_by_Cahill's_model_in_W/(m_K)": 0.64, "lattice_thermal_conductivity_at_300_K_by_Slack's_formula_in_W/(m_K)": null}, "notes_on_the_results": {"notes": ["Sound, from the elastic constants by the DFT code's PBE+D3: in a polycrystal 4.10 km/s lengthwise and 1.71 in shear, from a bulk modulus of 277 GPa, a shear modulus of 62.3 GPa and a density of 21.37 g/cm³. Its acoustic impedance is 87.7 MRayl.", "The three waves' speeds in km/s are 4.00, 1.84 and 1.84 along a. Over all directions they range from 1.52 to 4.18.", "Debye temperature: 232 K, from a mean speed of 1.93 km/s, which is over the single crystal's directions and weights the slowest waves most.", "Cahill's model gives 0.64 W/(m K) at 300 K for the conductivity that its lattice would have as a glass, which is roughly the least that it could have.", "In PBE+D3 it is a metal, whose electrons carry and scatter heat, so Slack's estimate is left out."]}, "run_times": {"this_calculation": ["PBE+D3 relaxation in a fixed cell for the elastic constants, 2 runs (1 atom, 29×29×29 k-mesh, 1 step): 6 to 9 s each on 4 vCPUs (AMD EPYC)."]}}